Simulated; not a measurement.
{"formula": "Rh2CuSi", "space_group": "Fm-3m", "property": "optical response and colour of a metal", "method": {"name": "r²SCAN", "program": "dft", "known_error": "In our tests on 21 metals, its reflectance near 633 nm missed the measured one by 4 percentage points in the median, but by 19 to 28 in copper, TiN and AuAl₂, and in an earlier test by 38 in VN."}, "notes": ["The spectrum is that of independent particles, without local fields or spin–orbit coupling. The free electrons' damping isn't calculated, but taken as 0.1 eV. The transitions between bands are smeared by 0.1 eV, and their lifetimes, which would smooth peaks and dips, are left out.", "A reflectance is a flat surface's at normal incidence, and the colour is that of its mirror reflection in daylight. They and ε are means over polarisations. The film is free-standing and has that mean ε, and the sunlight is AM1.5G. The sphere is far smaller than the wavelength, and a value for a range is a mean over photon energy.", "r²SCAN puts the filled d bands of Cu too high, so any transitions from them begin too low, in a true metal by some tenths of an eV.", "The lowest plasmon is taken as the first energy at which ε₁ rises through zero with an ε₂ under 2, or under 5 if that zero is sharp. The strongest peak of energy loss can lie far higher. Over 8 eV ε₁ often grazes zero, so the plasmon can be many eV wide, and another zero could have counted. Its energy hasn't been tested against measurement."], "values": {"unscreened_plasma_energy_of_free_electrons_eV": 5.49, "lowest_plasmon_eV": 20.06, "interband_onset_eV": null, "reflectance_percent": {"450 nm": 48, "550 nm": 56, "633 nm": 56, "650 nm": 55}, "permittivity_at_633_nm": {"ε1": -0.15, "ε2": 22}, "interband_ε2": {"0.5 eV": 15, "0.75 eV": 18, "1 eV": 23, "1.25 eV": 25, "1.5 eV": 24, "2 eV": 22, "3 eV": 11, "5 eV": 5.8}, "plasmonic_quality_−ε1/ε2_at_633_nm": 0.01, "colour_CIELAB": {"L*": 79, "a*": -1, "b*": 7, "C*": 7}, "sunlight_absorbed_by_an_opaque_piece_percent": 42, "daylight_through_a_10_nm_film_percent": 24, "absorption_of_a_small_sphere_in_water_um2_per_um3": {"400 to 700 nm": 17, "700 to 1350 nm": 5.7}, "mean_interband_ε2_from_800_to_2500_nm": 22}, "structure": {"cell": {"a": 5.839}, "sites": [["Rh", "8c", 0.25, 0.25, 0.25], ["Cu", "4a", 0, 0, 0], ["Si", "4b", 0.5, 0.5, 0.5]], "relaxed_in": "r²SCAN", "starting_structure": "a calculated one from the Materials Project"}, "ground_state": {"method": "r²SCAN", "program": "dft", "energy_above_hull_meV_per_atom": 0, "magnetic_order": "none"}, "notes_on_the_results": {"notes": ["The mean ε₁ first rises through zero at 1.36 eV, but with an ε₂ of 26 that is too damped to count as a plasmon. The lowest zero that is sharp, or has little loss, is the plasmon at 20.06 eV.", "Up to 8 eV, the mean ε₂ of the transitions between bands has local peaks of 26 at 1.2 eV and 9.5 at 6.3 eV. It is already over 1 at 0.3 eV, the lowest energy that is looked at, so no onset is given. A clear window, in which it stays under 1 just above the plasmon, is looked for only where the plasmon lies under 5 eV.", "Between 0.5 and 5 eV, a small sphere of it in water absorbs with its most prominent peak at 4.84 eV, where its cross-section for each volume is 62 μm² per μm³ and ε is 0.11 + 6.2i. The sphere's plasmon needs ε₁ near −3.5 and a small ε₂."]}, "run_times": {"this_property": ["r²SCAN single point with independent-particle optics (4 atoms, 11×11×11 k-mesh, 27 empty bands, k·p interpolation between the k-points): 1.8 min on 4 vCPUs (AMD EPYC)."]}}